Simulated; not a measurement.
{"formula": "Na3Ce2ZrSe6", "space_group": "C2/m", "property": "magnetic ground state among collinear orders", "method": {"name": "r²SCAN+rVV10", "program": "dft", "known_error": "On compounds of Ce, Yb and the actinides in our tests, it told rightly whether a magnet has a net moment or is an antiferromagnet in 29 of 41, and gave moments to 30 of 43 that have no magnetic order. Its competing phases and elements may have used any of our builds. Put on one zero, their energies agreed within 0.13 meV per atom in nine of ten, but about one magnetic run in fifty ended in another state."}, "notes": ["The moments are spins alone, and a site's is that within a sphere whose radius is about 0.4 of its atom's shortest bond.", "r²SCAN leaves the 4f electron of trivalent Ce at the Fermi level, which can make an insulator a metal. A partly filled 4f shell has several states in r²SCAN, and a calculation can end in one that is up to 0.1 eV per atom above the lowest.", "Beside the open 4f shell of trivalent Ce, Eu or Yb, the gap in r²SCAN+rVV10 usually opens at the 4f levels, and was 4 to 8 times too narrow in our tests on five oxides.", "The moment on Ce is the spin alone, without the orbital moment, which opposes the spin and is usually larger."], "caution": "Some of these results are doubtful; see the notes after them.", "values": {"magnetic_order": "antiferromagnetic", "kind_of_order_is_decided_in_this_method": true, "net_moment_μB_per_formula_unit": 0.0, "site_moments_μB": {"Ce": [1.05, -1.05], "Zr": [0.43, -0.43]}, "list_of_orders": [{"order": "the ground state's order (spins opposed in all of the Zr–Zr pairs at 7.18 Å, none at 7.26 Å and all at 7.28 Å)", "energy_meV_per_magnetic_atom": -3.5}, {"order": "spins opposed in all of the Zr–Zr pairs at 7.18 Å, none at 7.26 Å and none at 7.28 Å", "energy_meV_per_magnetic_atom": -2.4}, {"order": "spins opposed in half of the Zr–Zr pairs at 7.18 Å, all at 7.26 Å and none at 7.28 Å", "energy_meV_per_magnetic_atom": -0.3}, {"order": "spins opposed in none of the Zr–Zr pairs at 7.18 Å, none at 7.26 Å and all at 7.28 Å", "energy_meV_per_magnetic_atom": -0.1}, {"order": "parallel spins", "energy_meV_per_magnetic_atom": 0}]}, "structure": {"cell": {"a": 7.276, "b": 12.353, "c": 7.284, "beta": 108.74}, "sites": [["Na", "2a", 0, 0, 0], ["Na", "4g", 0, 0.3318, 0], ["Ce", "4h", 0, 0.1713, 0.5], ["Zr", "2d", 0, 0.5, 0.5], ["Se", "4i", 0.266, 0, 0.7293], ["Se", "8j", 0.24, 0.3435, 0.7397]], "relaxed_in": "r²SCAN+rVV10", "starting_structure": "a calculated one from the Alexandria database"}, "ground_state": {"method": "r²SCAN+rVV10", "program": "dft", "energy_above_hull_meV_per_atom": 38}, "notes_on_the_results": {"notes": ["By their coarse meshes of k-points, the list's energies can be several meV off.", "Zr spins are opposed in all of the Zr–Zr pairs at 7.17 Å and in half at 7.28 Å. Ce spins are opposed in all of the Ce–Ce pairs at 4.13 Å and in none at 4.23 Å.", "This is the lowest state found from 15 collinear starts. The list's distances and energies, per Ce or Zr atom, are from rougher runs with fewer k-points, on the structure relaxed from parallel spins. With the two compared states relaxed and with the full k-points, this state lies 4.5 meV per Ce or Zr atom below parallel spins. The list leaves out further states, from +1.0 up."]}}